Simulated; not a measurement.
{"formula": "Nb2Fe3Ir", "space_group": "P6_3/mmc", "property": "plasma frequency and Fermi velocity", "method": {"name": "r²SCAN", "program": "The DFT code and BoltzTraP2 26.3.1", "known_error": "In our tests on 28 metals, its plasma frequencies missed the measured ones by 13% in the median and were mostly too high, most of all in the magnets Fe and FeSn, at 1.7 and 2.6 times the measured."}, "notes": ["BoltzTraP2 interpolated the bands from 240 irreducible k-points. The sums over the Fermi surface are at 300 K, without spin–orbit coupling. The plasma frequency is Drude's, unscreened. All electrons are taken to have one mean free path λ, which isn't calculated. Correlations that make electrons heavier are left out.", "These are the figures of the magnetic order that is given, and can change much with that order.", "The remaining notes are on the crystal's structure and ground state.", "r²SCAN puts the magnetic metals Cr, Fe and Co too low in energy beside many of their compounds, so one that has been made can seem unstable, most of all where that element is among its competing phases.", "r²SCAN can give a metal moments that are too large, or that the real one lacks, and can choose the wrong order."], "values": {"plasma_frequency_eV": 2.15, "rms_fermi_velocity_1e5_m_per_s": 1.73, "resistivity_times_mean_free_path_1e-16_ohm_m2": 19.9, "lowest_plasma_frequency_eV": 2.1, "highest_plasma_frequency_eV": 2.24, "resistivity_times_mean_free_path_along_best_axis_1e-16_ohm_m2": 17.9, "resistivity_times_mean_free_path_along_worst_axis_1e-16_ohm_m2": 21.2}, "structure": {"cell": {"a": 4.918, "c": 8.184}, "sites": [["Nb", "4f", "1/3", "2/3", 0.0561], ["Fe", "6h", 0.827, 0.654, 0.25], ["Ir", "2a", 0, 0, 0]], "relaxed_in": "r²SCAN", "starting_structure": "a calculated one, made by putting other elements into a structure from the Materials Project or the Crystallography Open Database and relaxing it with the learned potential PET-OMat"}, "ground_state": {"method": "r²SCAN", "program": "dft", "energy_above_hull_meV_per_atom": 54, "magnetic_order": "antiferromagnetic"}, "notes_on_the_results": {"notes": ["The plasma frequency is 2.10 eV in the ab plane and 2.24 along c, with a root mean square of 2.15. On their own k-mesh, these sums have 0.85 states per eV and atom at the Fermi level.", "The resistivity times λ is 21.2 × 10⁻¹⁶ Ω m² in the ab plane and 17.9 along c, with a harmonic mean of 19.9."]}, "run_times": {"this_property": ["r²SCAN single point with band energies, 5 runs (12 atoms, 600 k-points, spin-polarised): from 27 s (bands at 56 k-points) to 71 s (bands at 320 k-points) on 16 vCPUs (AMD EPYC), summing to 3.7 min.", "BoltzTraP2, band interpolation and Boltzmann transport, 3 runs (12 atoms, 24 bands): from 7 s (240 irreducible k-points) to 9 s (120 irreducible k-points) on 4 vCPUs (AMD EPYC), summing to 24 s.", "Together these used 61 vCPU-minutes."]}}